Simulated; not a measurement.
{"formula": "MgZrRh2", "space_group": "P4/mmm", "property": "orbital make-up of the electronic states", "method": {"name": "r²SCAN, with Löwdin's projections of the states", "program": "our DFT code", "known_error": "In our tests on 61 crystals, our DFT code and VASP agreed within 0.05 eV on a centre and 1 point on a share nine times in ten, but another choice of orbitals often changes a share by 10 to 60% of itself, and typically moves a centre by 0.1 eV, or by 0.3 for an early metal's d and 0.7 for a metal's p."}, "notes": ["Our DFT code projects the states on free atoms' orbitals, made orthogonal by Löwdin's method, and our own script averages over energy, so counts and shares are approximate.", "A shell's centre is the mean energy of the middle 80% of its filled states, over all its element's atoms, and its marks are the means around their 10% and 90% points. Its count includes its share of the bonds, so a formally empty shell has one too.", "Energies are from the Fermi level, and states are counted down to −12 eV, or −17 for Zr 4d. A shell may have gaps between its marks, so its centre is a mean and needn't be a level. Weight in a distant band can pull a mark far out, and the centre too.", "Densities of states are of both spins, and are converged to about 5%, except beside narrow peaks and in dips. Those at the Fermi level are averaged over about 0.1 eV, so beside a steep edge they take in its tail.", "The rest of the states lies in shells that aren't named, such as most elements' outer s, or in no orbital, as between the atoms. Most metals' empty p shells aren't projected on, so their neighbours' counts and shares take in part of that weight."], "structure": {"cell": {"a": 4.412, "c": 3.307}, "sites": [["Mg", "1a", 0, 0, 0], ["Zr", "1c", 0.5, 0.5, 0], ["Rh", "2e", 0, 0.5, 0.5]], "relaxed_in": "r²SCAN", "starting_structure": "a calculated one from the Open Quantum Materials Database"}, "values": {"filled_shells": {"Zr 4d": {"electrons_per_atom": 3.0, "centre_eV": -3.31, "lower_mark_eV": -4.8, "upper_mark_eV": -1.0}, "Rh 4d": {"electrons_per_atom": 8.5, "centre_eV": -3.0, "lower_mark_eV": -4.4, "upper_mark_eV": -1.7}}, "states_at_the_fermi_level_per_eV_per_atom": 0.15, "mean_states_per_eV_per_atom_in_ranges_from_the_fermi_level": {"−1.5 to 0 eV": 0.36, "−0.3 to 0 eV": 0.14, "0 to 0.3 eV": 0.18, "0 to 1.5 eV": 0.71}, "shares_at_the_fermi_level_percent": {"Rh 4d": 33, "Zr 4d": 33, "the rest": 34}, "states_at_the_fermi_level_per_eV_per_atom_of_its_element": {"Zr 4d": 0.2, "Rh 4d": 0.1}}, "ground_state": {"method": "r²SCAN", "program": "our DFT code", "energy_above_hull_meV_per_atom": 21, "magnetic_order": "none"}, "notes_on_the_results": {"notes": ["Within 1.5 eV of the Fermi level the density of states, per eV and atom and averaged over about 0.1 eV, is highest (1.30) at the upper end of that range. Within 1.5 eV of the Fermi level it is lowest (0.13) at −0.30 eV.", "The remaining notes are on the crystal's structure and ground state.", "The crystal lies 21 meV per atom above another structure of this formula, one from the Materials Project in space group Fm-3m."]}, "run_times": {"this_property": ["Our DFT code, r²SCAN single point with density of states (4 atoms, 704 k-points, 4,500-point k-mesh for the density of states): 27 s on 4 vCPUs (Intel Xeon)."]}}